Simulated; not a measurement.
{"formula": "BiInSe2", "space_group": "R-3m", "property": "band gap", "method": {"name": "HSE06, without phonons or spin–orbit coupling, but for the values that name the coupling", "program": "dft", "known_error": "In our tests HSE06 closed several narrow gaps, of up to 0.3 eV, and an optical one of 0.75 eV. A zero can also be false where the real crystal has a lower symmetry."}, "notes": ["The calculation keeps the crystal's symmetry, so it could miss a gap that needs orbitals or charges to order, or atoms to pair.", "The change that spin–orbit coupling makes to the gap is from HSE06 made self-consistent with it.", "A gap that the coupling opens usually lies between inverted bands.", "The remaining notes are on the crystal's structure and ground state.", "The ground state's two gaps alone don't show whether spin–orbit coupling has inverted the bands."], "caution": "The crystal's structure or ground state is in some doubt; see the notes after the results.", "values": {"band_gap_eV": 0.0, "band_gap_with_spin_orbit_eV": 0.11}, "structure": {"cell": {"a": 4.256, "c": 21.459}, "sites": [["Bi", "3a", 0, 0, 0], ["In", "3b", 0, 0, 0.5], ["Se", "6c", 0, 0, 0.2549]], "relaxed_in": "r²SCAN+rVV10", "starting_structure": "a calculated one from the Alexandria database"}, "ground_state": {"method": "r²SCAN+rVV10", "program": "dft", "energy_above_hull_meV_per_atom": 90, "band_gap_eV": 0.0, "band_gap_with_spin_orbit_eV": 0.09, "magnetic_order": "none"}, "notes_on_the_results": {"notes": ["The valence and conduction bands overlap, by at least 0.11 eV.", "The remaining notes are on the crystal's structure and ground state.", "The ground state's bands, in r²SCAN+rVV10, touch or overlap only slightly, and that functional can close a real gap."]}, "run_times": {"this_property": ["HSE06 single point with band energies (4 atoms, 196 k-points, bands at 7 k-points): 21 s on 16 vCPUs (AMD EPYC).", "HSE06+SOC single point with band energies, 4 runs (4 atoms, 196 k-points): from 2.2 min (bands at 10 k-points) to 2.9 min (bands at 11 k-points) on 16 vCPUs (AMD EPYC), summing to 11 min.", "Together these used 2.9 vCPU-hours."]}}